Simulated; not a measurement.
{"formula": "Ca4GeN4", "space_group": "P2_1/c", "property": "point defect", "of": {"defect": "Sb on Ge's site"}, "method": {"name": "DD-RSH-CAM supercell at one k-point, with the atoms held where r²SCAN left them after a search in PBEsol, and corrected for its size", "program": "VASP 6.6.1, with our DFT code for the band gap and the permittivities, and pydefect 0.10.1 for the correction", "known_error": "Seventeen donors' levels were 0.19 eV from measured ones on average, but the six deeper than 0.1 eV were 0.4 off and the worst 1.7."}, "notes": ["Charges from +1 to −1 were calculated, in a supercell of 72 atoms whose images lie 11.0 Å apart. There, at one mean-value k-point, away from Γ, VASP relaxed eleven defect structures with PBEsol, and then, with r²SCAN, the best at each charge that the defect held. A relaxation stops, often at its first step in the second functional, once it is predicted to gain under 4 meV more in the first or 8 meV in the second, and that gain is counted. One that runs out of steps may have up to 50 meV left. The size correction (after Kumagai and Oba) uses a static permittivity of 13.9 to 17.0 by axis.", "Only the nearest neighbours are listed, so longer bonds may be left out.", "The remaining notes are on the crystal's structure and ground state.", "The gap in r²SCAN is typically 20 to 30% too narrow, by our tests."], "caution": "Some of these results are doubtful; see the notes after them.", "values": {"host_band_gap_eV": 2.9, "stable_charges": [1, 0], "further_charges_may_be_stable": true, "transition_levels": [{"charges": "+1/0", "above_valence_band_eV": null, "below_conduction_band_eV": null}]}, "structure": {"cell": {"a": 9.232, "b": 6.027, "c": 11.107, "beta": 116.35}, "sites": [["Ca", "4e", 0.0476, 0.0766, 0.3793], ["Ca", "4e", 0.155, 0.0837, 0.1547], ["Ca", "4e", 0.3533, 0.656, 0.2303], ["Ca", "4e", 0.4222, 0.2443, 0.4557], ["Ge", "4e", 0.2304, 0.6405, 0.4473], ["N", "4e", 0.0884, 0.7466, 0.5144], ["N", "4e", 0.1643, 0.0846, 0.8135], ["N", "4e", 0.3024, 0.612, 0.8839], ["N", "4e", 0.4036, 0.5188, 0.6096]], "relaxed_in": "r²SCAN", "starting_structure": "a measured one from the Crystallography Open Database"}, "ground_state": {"method": "r²SCAN", "program": "our DFT code", "energy_above_hull_meV_per_atom": 0, "magnetic_order": "none"}, "notes_on_the_results": {"notes": ["VASP then ran DD-RSH-CAM on three of the defect's structures and on the perfect cell, with the atoms held. Those are the states that were stable in r²SCAN or might become so, and the hybrid hasn't tested any other charge. The valence-band top is the perfect cell's highest level, moved by r²SCAN's step from its k-point to the true top, and the gap of 2.9 eV is DD-RSH-CAM's by our DFT code. DD-RSH-CAM's share of exact exchange falls from 100% at short range to 18% at long range, which is the inverse of the crystal's electronic permittivity, and is half way between at 0.4 Å.", "As the Fermi level rises through the gap, the defect's charge goes from +1 to 0. (+1/0) isn't settled: at a charge of 0, the search for a trapped electron found only one that has at most a quarter of its orbital on any one atom, and whose depth this method can't give. It isn't known whether the defect can turn negative.", "Counting from the valence-band top, the study from r²SCAN's energies, in HSE06's gap of 2.5 eV, has (+1/0) not settled.", "At a charge of +1, it has 4 N at 1.99 to 2.03 Å, where Ge had 4 N at 1.88 to 1.95 Å.", "In DD-RSH-CAM some of the charge is in a band at a charge of 0, so that state is left out.", "At a charge of −1, DD-RSH-CAM leaves a force of 0.8 eV/Å, net of any in the perfect cell, on an atom of a localised state that misses being stable by 0.37 eV, so that state might gain up to some tenths of an eV by relaxing.", "These further numbers aren't settled. A state at a charge of 0 isn't counted, since some of the charge is in a band. If it is counted, then by DD-RSH-CAM's own states, at +1, 0 and −1, (+1/0) lies 0.07 eV below the conduction-band bottom. The energy of an electron in a wide orbital depends on the cell. At its one k-point, the perfect crystal's lowest empty level lies 0.52 eV above the conduction-band bottom, and the electron gains up to 0.32 eV by exchange with itself."]}, "run_times": {"this_property": ["Our DFT code, r²SCAN DFPT permittivity and Born charges with their ground state (36 atoms, 36 k-points, further k-points of its own for the field's response): 7 s on one H100 GPU.", "Our DFT code, RPA@r²SCAN dielectric matrix at one q-point with its ground state (36 atoms, 2 k-points, 2,310 empty bands, 100 eV screening cutoff): 67 s on 16 vCPUs (AMD EPYC).", "Our DFT code, DD-RSH-CAM single point (36 atoms, 16 k-points): 2.8 min on 32 vCPUs (Intel Xeon).", "Our DFT code, r²SCAN single point (36 atoms, 16 k-points): 25 s on 4 vCPUs (Intel Xeon 6975P-C).", "Our DFT code, HSE06 single point (36 atoms, 16 k-points): 2.5 min on 32 vCPUs (Intel Xeon).", "Our DFT code, r²SCAN single point with band energies (36 atoms, 50 k-points, bands at 4 k-points): 47 s on 4 vCPUs (Intel Xeon 6975P-C).", "Our DFT code, r²SCAN DFPT Γ-point phonons, permittivity and Born charges with their ground state (36 atoms, 36 k-points, further k-points of its own for the field's response): 10 s on one H100 GPU.", "pydefect, finite-size charge corrections, 15 runs: 2 to 3 s each on 4 vCPUs (AMD EPYC), summing to 40 s.", "Its runs, timed or not, include those on the perfect crystal, and the semilocal search for the defect's structures."]}}